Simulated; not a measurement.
{"formula": "PrHo3S6", "space_group": "P2_1/m", "property": "point defect", "of": {"defect": "Zr on Ho's site", "site": ["Ho", "2e", 0.1615, 0.25, 0.5871]}, "method": {"name": "HSE06 supercell at one k-point, with the atoms held where r²SCAN left them after a search in PBEsol, and corrected for its size", "program": "VASP 6.6.1, with our DFT code for the band gap and the permittivities, and pydefect 0.10.1 for the correction"}, "notes": ["Only the nearest neighbours are listed, so longer bonds may be left out.", "The remaining notes are on the crystal's structure and ground state.", "Pr and Ho are calculated as trivalent, with their 4f electrons held in the core, so those moments and levels are left out. Their PAW files are pslibrary's, regenerated with an added f projector that was set by agreement with VASP.", "The gap in r²SCAN is typically 20 to 30% too narrow, by our tests."], "caution": "Some of these results are doubtful; see the notes after them.", "structure": {"cell": {"a": 11.043, "b": 3.979, "c": 11.321, "beta": 108.8}, "sites": [["Pr", "2e", 0.0497, 0.25, 0.1954], ["Ho", "2e", 0.1615, 0.25, 0.5871], ["Ho", "2e", 0.4421, 0.25, 0.3328], ["Ho", "2e", 0.6797, 0.25, 0.0019], ["S", "2e", 0.1195, 0.25, 0.9635], ["S", "2e", 0.3943, 0.25, 0.558], ["S", "2e", 0.4778, 0.25, 0.1115], ["S", "2e", 0.7332, 0.25, 0.7715], ["S", "2e", 0.8024, 0.25, 0.2514], ["S", "2e", 0.918, 0.25, 0.5928]], "relaxed_in": "r²SCAN", "starting_structure": "a calculated one from the Materials Project"}, "values": {"host_band_gap_eV": 1.79, "stable_charges": [1, 0], "further_charges_may_be_stable": true, "transition_levels": [{"charges": "+1/0", "above_valence_band_eV": null, "below_conduction_band_eV": null}]}, "ground_state": {"method": "r²SCAN", "program": "our DFT code", "energy_above_hull_meV_per_atom": 0, "magnetic_order_without_4f_moments": "none"}, "notes_on_the_results": {"notes": ["Charges from +1 to −1 were calculated, in a supercell of 60 atoms whose images lie 11.0 Å apart. There, at one mean-value k-point, away from Γ, VASP relaxed 13 defect structures with PBEsol, and then, with r²SCAN, the best at each charge that the defect held. A relaxation stops, often at its first step in the second functional, once it is predicted to gain under 4 meV more in the first or 8 meV in the second, and that gain is counted. One that runs out of steps may have up to 50 meV left. The size correction (after Kumagai and Oba) uses a static permittivity of 14.3 to 17.0 by axis. Of three sites it is on the one that is lowest at a charge of +1, by 0.04 and 0.12 eV in PBEsol. Its other charges were started only there, and on another site its levels may differ.", "VASP then ran HSE06 on three of the defect's structures and on the perfect cell, with the atoms held. Those are the states that were stable in r²SCAN or might become so, with any other spin that lay lowest in PBEsol but that neither of the two could hold, and the hybrid hasn't tested any other charge. The valence-band top is the perfect cell's highest level, moved by r²SCAN's step from its k-point to the true top, and the gap of 1.8 eV is HSE06's by our DFT code. The 4f electrons of Pr and Ho are held in the core, so any band edge, level or trapping that they would bring is left out.", "A carrier is widely spread in the hybrid. In so small a cell its exchange with itself and the size correction then make its level too deep, so that isn't settled.", "As the Fermi level rises through the gap, the defect's charge goes from +1 to 0. (+1/0) isn't settled, and came out 1.74 eV above the valence-band top and 0.05 eV below the conduction-band bottom. No negative state was found to be stable in the gap (though the crossing (0/−1) lies only 0.15 eV inside the conduction band).", "Counting from the valence-band top, the study from r²SCAN's energies, in the same gap, has (+1/0) shallow, about 0.039 eV from the conduction-band bottom by a hydrogen-like model.", "At a charge of +1, it has 6 S at 2.51 to 2.65 Å, where Ho had 6 S at 2.64 to 2.78 Å. At a charge of 0, with one unpaired electron, it has 6 S at 2.53 to 2.65 Å, where Ho had 6 S at 2.64 to 2.78 Å.", "At a charge of 0 a carrier has a wide orbital, which in so small a cell gains up to 0.09 eV too much by exchange with itself, so it may be bound that much less.", "Where Zr has a partly filled d or f shell, its levels are less sure, since its structures and spins come from semilocal functionals, and a hybrid too can misplace such a shell. At a charge of −1 the extra electrons spread widely from each of the search's usual starting structures that settled in PBEsol, whose conduction band lies too low. So four distorted starting structures were relaxed again at a k-point where that band lies 0.63 eV higher. None gave a settled structure with those electrons localised in the gap. A DX centre isn't ruled out."], "on_the_method": {"known_error": "Twenty donors' levels were 0.13 eV from measured ones on average, but the eight deeper than 0.1 eV were 0.3 off and the worst 1.2."}}, "run_times": {"this_property": ["Our DFT code, r²SCAN single point (20 atoms, 20 k-points): 22 s on 4 vCPUs (Intel Xeon).", "Our DFT code, HSE06 single point (20 atoms, 36 k-points): 8.8 min on 32 vCPUs (Intel Xeon).", "Our DFT code, r²SCAN single point with band energies (20 atoms, 48 k-points, bands at 4 k-points): 11 s on 16 vCPUs (Intel Xeon).", "Our DFT code, r²SCAN DFPT Γ-point phonons, permittivity and Born charges with their ground state (20 atoms, 48 k-points, 336-point k-mesh for the field's response in a reduced basis): 14 min on 16 vCPUs (AMD EPYC).", "pydefect, finite-size charge corrections, 16 runs: 1 to 3 s each on 4 vCPUs (AMD EPYC), summing to 39 s.", "Its runs, timed or not, include those on the perfect crystal, and the semilocal search for the defect's structures."]}}